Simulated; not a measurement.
{"formula": "KY(SO4)2", "space_group": "P-3", "property": "effective masses", "method": {"name": "r²SCAN without spin–orbit coupling or phonons, as the bare bands' conductivity masses, averaged over each edge's carriers at 300 K", "program": "The DFT code and BoltzTraP2 26.3.1", "known_error": "We have no test on bands as narrow as its holes', whose masses depend strongly on the functional, and whose real carriers often hop as small polarons, while in our tests the electrons' masses of 12 semiconductors were 8% off HSE06's."}, "notes": ["A carrier's mass is the harmonic mean over directions.", "The distance to the next band is the least at one k-point, among the states within 0.1 eV of the edge.", "The remaining notes are on the crystal's structure and ground state.", "The gap in r²SCAN is typically 20 to 30% too narrow, by our tests."], "caution": "The crystal's structure or ground state is in some doubt; see the notes after the results.", "values": {"electron_mass_mₑ": 2.9, "electron_masses_by_direction_mₑ": {"in the ab plane": 2.2, "along c": 9.6}, "electron_density_of_states_mass_mₑ": 4.8, "effective_density_of_conduction_states_at_300_K_per_cm3": 2.7e+20, "conduction_bottom_at": "Γ", "distance_to_the_next_conduction_band_eV": 0.13, "hole_mass_mₑ": 9.6, "hole_masses_by_direction_mₑ": {"in the ab plane": 7.8, "along c": 18}, "hole_density_of_states_mass_mₑ": 19, "effective_density_of_valence_states_at_300_K_per_cm3": 2.2e+21, "valence_top_at": "Γ", "distance_to_the_next_valence_band_eV": 0.0}, "structure": {"cell": {"a": 5.205, "c": 7.959}, "sites": [["K", "1a", 0, 0, 0], ["Y", "1b", 0, 0, 0.5], ["S", "2d", "1/3", "2/3", 0.2576], ["O", "2d", "1/3", "2/3", 0.0761], ["O", "6g", 0.1013, 0.3744, 0.3246]], "relaxed_in": "r²SCAN", "starting_structure": "a calculated one from the Alexandria database"}, "ground_state": {"method": "r²SCAN", "program": "dft", "energy_above_hull_meV_per_atom": 26, "magnetic_order": "none"}, "notes_on_the_results": {"notes": ["Two bands meet at the valence top, to within 5 meV.", "The remaining notes are on the crystal's structure and ground state.", "The crystal lies 26 meV per atom above another structure of this formula, one built by analogy with a form of KNdS₂O₈, in space group P-1."]}, "run_times": {"this_property": ["r²SCAN single point with band energies, 3 runs (12 atoms, 48 k-points): from 7 s (bands at 4 k-points) to 13 s (bands at 68 k-points) on 4 vCPUs (Intel Xeon), summing to 27 s.", "r²SCAN single point with band energies, 3 runs (12 atoms, 48 k-points): from 17 s (bands at 298 k-points) to 21 s (bands at 320 k-points) on 16 vCPUs (Intel Xeon), summing to 59 s.", "BoltzTraP2, band interpolation and Boltzmann transport (12 atoms, 9 bands, 334 irreducible k-points): 11 s on 4 vCPUs (AMD EPYC).", "Together these used 18 vCPU-minutes."]}}